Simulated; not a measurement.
{"film": "amorphous In–Ga–Zn oxide (In:Ga:Zn = 3:2:1)", "defect": "an oxygen vacancy", "series": "Oxygen vacancies in amorphous In–Ga–Zn oxide (In:Ga:Zn = 3:2:1), from site to site", "method": "Plane-wave PAW DFT in our DFT code, at the one k-point (¼, ¼, ¼) and at the film's own fixed lattice. r²SCAN found the structures, with the middle of a smooth cutoff at 330 eV in the searches and then at 540 eV. HSE06, DD-PBE0 and HISS are single points at those structures, at 510 eV. DD-PBE0 has 1/ε∞ = 0.267 of exact exchange, by the film's calculated ε∞, and HISS is a double range-separated hybrid. An even number of electrons was relaxed without spin, and then tested for a lower magnetic state in r²SCAN, but in the hybrids only at saddles with a narrow gap. \"HSE06, relaxed\" is no single point, but has each structure converged again in HSE06. At each charge DFT relaxed starting structures about the site, and for a full shell that stayed there a learned potential proposed more. The lowest form at the site was taken, which needn't be the lowest in the cell. Where hops were searched, it then settled, step by step, into any lower minimum that it reaches with its electrons kept, either over less than 0.2 eV or, if that minimum is no hop away, by a way no higher than its lowest hop. Values are for the settled form unless they say otherwise. A vacancy lies at that O site of the perfect film which is left over when all O are matched to those by the least movement, so it can move while trapped electrons stay on some of the same metals. An ionised one often settles at another site, and its main level then includes that move. Annealing, which wasn't done, would let an ionised one find lower sites and the glass close up further about it, and so raise its levels. A formation energy has the Fermi level at the conduction edge, counts O from ½O₂ and H from ½H₂ at rest, and has Kumagai and Oba's correction for a charge's images. A level (q/q′) is the Fermi level at which those charges tie. Levels are counted from the same method's conduction edge in the perfect cell, with its atoms at rest, so a negative one is in the gap and a positive one in the band. That edge is at Γ, from a 2×2×2 mesh. Electrons that spread over more than a quarter of the atoms are the band's, and give no value. Atoms' shares and charges, lengths and harmonic wavenumbers are r²SCAN's. A free energy adds the ideal gas and three modes for each atom that comes or goes, and no other change in the film's vibrations or edges. To see whether the glass itself had relaxed, each full shell's form was undone, with any missing O put back in the best of up to 25 holes. A form one hop away wasn't, and may include such a gain. It's the end of one of the lowest few hops, and others may end lower. In, Ga and Zn count as bonded to O within 2.65, 2.35 and 2.5 Å, and to H within 2.45, 2.2 and 2.25. A bond to O is broken or made if it passes that by 0.15 Å on both sides. Coordinates are in Å from the O, the vacant site, the H or the middle of two H.", "film's_making": "The film is modelled by 8 cubic, periodic and stoichiometric cells of 174 atoms, with no surface and no hydrogen of their own. A learned potential cooled each from a melt, at 10 K/ps from 1,900 to 700 K, at no pressure. r²SCAN relaxed the cells to zero pressure, though a cube keeps a shear stress of about 1 GPa, and aged them: it put a vacancy (neutral, and +2) or a proton at each O, or a hydride beside each metal atom, relaxed, undid that and relaxed again, and kept any form that was over 0.04 eV lower with no O–O or metal–metal bond. A wider search can still find lower ones. A sputtered or ALD film isn't made so, and its structure may differ.", "known_errors": "At 34 sites r²SCAN's search was repeated with twice the effort and another seed. Of their 60 forms, 49 kept their energy within 0.05 eV. Seven came out lower, by up to 0.4 eV (about 30% of r²SCAN's gap), and four higher, by up to 0.75. Forms in five compositions were relaxed again in cells eight times as large, in r²SCAN at the lower cutoff and with no new search. Some bare vacancies then gave their electrons to the band, and fell by 0.4 to 1.5 eV (30% of r²SCAN's gap or more), so the small cell can hold forms that a film wouldn't. They were all three neutral ones whose filled level lay within 0.3 eV of the conduction edge, three of 13 from there to 0.7, and seven of nine at +1 within 0.6, but none of 13 deeper forms. With electrons kept at the defect, 39 levels moved by 0.05 eV (root mean square; 4% of that gap), and 81 formation energies by 0.06, but 20 others, in which more than five atoms move over 0.5 Å, by 0.18 (15%). At the same structures, 16 r²SCAN levels differed in VASP by 0.04 eV, and 40 formation energies by 0.07 (root mean squares; 3 and 5% of the gap). From each method's conduction edge, 29 levels lay on average 0.57 eV higher in r²SCAN than in the RPA with G₀W₀'s edge, and 0.40 higher in HSE06 (19 and 14% of G₀W₀'s gap). DD-PBE0's and HISS's differed from the RPA's by 2 and 5% of it (root mean squares), though their gaps are 17% wider. Where the ionised vacancy barely stays at its site, how far it settles depends on the search. ", "lab_check": "We found no measured thermodynamic level or formation energy of this defect in an amorphous film, so those and their trends with composition are unchecked. In crystalline ZnO, each method makes the vacancy deep, with no stable +1 charge, as is observed. Its filled level's depth there was 32% (1.0 eV) less than its absorption peak's energy in HSE06, which misses our bar of 0.8 eV, and 9 to 11% less in DD-PBE0 and HISS. With no bar set, 53 neutral vacancies' filled levels in amorphous InGaZnO₄ were compared with the mean optical depths of states in two sorts of transistor, which were put down to vacancies only by comparison with DFT. On average HSE06's were 17 and 31% too shallow, DD-PBE0's 36 and 13% too deep, and HISS's within 15%. HSE06's gap of amorphous InGaZnO₄ is 21% under measured ones, and DD-PBE0's and HISS's are 8 to 9% over.", "cell": {"atoms": "In36 Ga24 Zn12 O102", "side_Å": 13.08, "film's_density_g/cm³": 6.15}, "site": "cell 2, site 170 (In2Ga), an O that was chosen at random, apart from its cell's others", "that_O_in_the_perfect_film": {"its_metals_(and_how_many_O_each_has)": "Ga at 1.85 Å (4 O), In at 2.04 Å (5 O), In at 2.17 Å (6 O)", "Bader_charge_e": -1.3, "electron's_potential_energy_over_the_mean_at_O_eV": 0.07, "atoms_within_3.5_Å_xyz": "O 0.00 0.00 0.00; Ga 0.10 -1.22 -1.39; In 1.72 0.88 0.63; In -1.86 0.48 1.01; O -2.19 -1.58 0.58; O -1.30 2.44 0.24; O 1.65 -0.67 -2.26; O 0.23 -2.86 -0.51; O -0.79 0.38 2.93; Ga -0.92 -2.84 0.96; O -1.36 -1.36 -2.49; O 3.09 -0.79 0.06; O -2.96 0.69 -1.09; O 2.03 -0.12 2.52; Ga -1.86 2.19 -1.50; O -0.36 2.04 -2.59; Ga 0.52 -0.97 3.21"}, "cell's_gap_eV": {"r²SCAN": 1.1, "HSE06": 2.18, "DD-PBE0": 3.04, "HISS": 3.07, "HSE06, relaxed": 2.29}, "calculated_static_permittivity_in_the_correction": 14.0, "charges": [{"charge": "+2", "starting_structures": "29, of which 1 went to another place or bonding", "film's_change": {"furthest_move": "O by 1.22 Å", "move_over_0.5_Å": "2 O and 1 Ga", "bonds_broken": "1 In–O and 1 Ga–O", "bonds_made": "4 In–O and 2 Ga–O"}, "atoms_within_3.5_Å_xyz": "O -0.38 1.72 0.35; In 1.64 1.02 0.68; O -1.95 -1.31 0.54; In -2.01 0.66 1.23; Ga 0.18 -1.67 -1.98; O 1.59 -0.53 -2.11; O 0.21 -2.84 -0.55; O 2.84 -0.79 0.17; Ga -0.88 -2.73 0.95; O -2.92 0.89 -0.90; O -0.86 0.27 3.06; O 1.96 -0.04 2.55; O -1.47 -1.24 -2.60; Ga -1.88 2.37 -1.45; O -0.41 2.20 -2.56; Ga 0.53 -1.00 3.27", "formation_energy_eV": {"r²SCAN": 2.52, "HSE06": 2.79, "DD-PBE0": 3.58, "HISS": 4.01, "HSE06, relaxed": 2.88}, "of_which_the_images'_correction_in_r²SCAN_eV": 0.31, "a_lower_form_one_hop_away": {"hop": "the vacancy moves", "barrier_in_r²SCAN_eV": 0.63, "formation_energy_eV": {"r²SCAN": 2.27, "HSE06": 2.51, "DD-PBE0": 3.29, "HISS": 3.63, "HSE06, relaxed": 2.58}}}, {"charge": "+1", "starting_structures": "4, of which 4 gave electrons to the conduction band", "no_form": "r²SCAN found none here, and the hybrids weren't tried."}, {"charge": "0", "starting_structures": "34, of which 8 gave electrons to the conduction band", "trapped_electrons": {"of_the_highest_filled_level": "In with 4 O has 31% (and gains 0.79 e), In with 5 O has 5% (and gains 0.15 e)", "closest_of_those_metals": "In–In at 3.39 Å, against 3.63 in the perfect film"}, "film's_change": {"furthest_move": "Ga by 0.75 Å", "move_over_0.5_Å": "1 Ga", "bonds_made": "1 Ga–O"}, "atoms_within_3.5_Å_xyz": "In 1.47 0.81 0.50; In -1.87 0.60 1.10; O -1.96 -1.38 0.46; Ga 0.25 -1.68 -1.98; O -1.22 2.40 0.18; O 1.70 -0.61 -2.21; O 0.28 -2.86 -0.56; Ga -0.85 -2.76 0.92; O -0.81 0.34 3.01; O 3.11 -0.81 0.08; O -1.41 -1.32 -2.63; O 2.07 -0.11 2.56; Ga -1.91 2.23 -1.54; O -3.02 0.74 -1.16; O -0.39 2.07 -2.61; Ga 0.57 -0.96 3.22", "trapped_electrons'_Kohn–Sham_level_eV": {"r²SCAN": -0.02, "HSE06": -0.34, "DD-PBE0": -1.04, "HISS": -0.59, "HSE06, relaxed": -0.69}, "formation_energy_eV": {"r²SCAN": 3.61, "HSE06": 3.46, "DD-PBE0": 3.54, "HISS": 4.01, "HSE06, relaxed": 3.43}}], "level_(+2/0)_from_the_conduction_edge_eV": {"r²SCAN": 0.55, "HSE06": 0.34, "DD-PBE0": -0.02, "HISS": 0.0, "HSE06, relaxed": 0.28}, "that_level_with_the_lower_forms_one_hop_away_eV": {"r²SCAN": 0.67, "HSE06": 0.47, "DD-PBE0": 0.12, "HISS": 0.19, "HSE06, relaxed": 0.42}, "stable_charge_at_the_conduction_edge,_before_any_hop": {"r²SCAN": "+2", "HSE06": "+2", "DD-PBE0": "0", "HISS": "0", "HSE06, relaxed": "+2"}, "those_methods_agree_on_it": false, "notes": ["At charge 0, in r²SCAN, the highest filled level lies over the conduction edge or within 0.3 eV of it, so in a larger cell the band may take its electrons.", "At charge 0, r²SCAN's search found a way under 0.2 eV high on which it gives electrons to the conduction band.", "In DD-PBE0 and HISS, the other charge is the stable one after that hop."], "note_on_the_runs": "A run of rough relaxations has up to four, with the time of all and the steps of the longest.", "run_times": ["rough r²SCAN relaxations of a search, in our DFT code, 23 runs (173 to 174 atoms): 60 to 565 s each on 8 vCPUs (AMD EPYC, Intel Xeon).", "relaxations with a learned potential, and not DFT, 2 runs (173 atoms): 7 s each on one shared H100.", "r²SCAN relaxation and single point, in our DFT code, 3 runs (173 to 174 atoms): 163 to 258 s each on 8 vCPUs (AMD EPYC).", "single points in HSE06, DD-PBE0, HISS, with the search for lower states, in our DFT code, 3 runs (173 to 174 atoms): 37 to 42 s each on one H200.", "HSE06 relaxation and single point, in our DFT code, 3 runs (173 to 174 atoms): 20 to 22 s each on one H200.", "rough r²SCAN relaxations of a search, in our DFT code (173 atoms): 471 s on 4 vCPUs (AMD EPYC).", "the molecule O₂ in each method, in our DFT code (2 atoms): 291 s on 8 vCPUs (AMD EPYC).", "r²SCAN force constants by finite differences, in our DFT code (174 atoms): 174 s on 8 vCPUs (AMD EPYC).", "single points in r²SCAN, HSE06, DD-PBE0, HISS, with the search for lower states, in our DFT code (174 atoms): 122 s on one H200.", "single points in HSE06, with the search for lower states, in our DFT code (174 atoms): 36 s on one H200."]}